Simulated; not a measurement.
{"fragment": "RhCl", "formula": "RhCl", "face": "Rh(111)", "about": "Part of a network of reactions for the thermal atomic layer deposition of Rh on itself. The slab was cut from the crystal at rev-vdW-DF2's lattice (a = 3.811 Å), and is 6.6 Å thick, with its lowest 50% of atoms held. In rev-vdW-DF2's tests of this slab with Cl, CO and an adatom, a finer k-mesh than the energies' moved an energy of adsorption by up to 0.01 eV (0.6%), a wider cell (where the site was the same) by 0.04 eV (2.1%), and more held layers by 0.06 eV (3.0%), where the percentages are of those energies' mean size. The clean slab has no moment in rev-vdW-DF2, but r²SCAN+rVV10 has a magnetic state that is 3 meV an atom lower, which isn't used.", "method": "Plane-wave PAW DFT. rev-vdW-DF2 made the structures and vibrations, from starts that learned potentials proposed, and r²SCAN+rVV10, optB88-vdW and RPBE are single points on those structures. optB88-vdW is close kin to rev-vdW-DF2, so their agreement shows little, and RPBE has no dispersion, so it binds large fragments too weakly. A star marks what is adsorbed. Each fragment is alone in its cell on a clean face, where a film that grows is crowded and rough. Energies are electronic, with no zero-point energy unless they say so. The slab is Rh64, with its lowest 32 atoms held, in a cell of 1.01 nm² by 22.5 Å, with a dipole correction. Its k-mesh is 2×2 shifted for structures and 3×3 shifted for energies, which are extrapolated from a Gaussian smearing of 0.2 eV. Each energy had a search for lower electronic states. rev-vdW-DF2's also tested for a magnet, and the other methods have spin only where it found one. Free molecules and solids were relaxed in rev-vdW-DF2 too, in cells and meshes of their own, and each method has one cutoff for them and the slab. Atoms count as bonded within 1.22 times the sum of their covalent radii plus 0.1 Å, and hollows of different stacking aren't told apart. Wavenumbers are with the slab held still, so by the reduced mass the stretch of a bond to one of its atoms is too low, by up to about half where that atom is much the lighter.", "search": "The learned potential PET-MAD relaxed 40 starts, which were made by docking it at random sites. It then tried 16 changes to the lowest. Another learned potential relaxed 48 more starts. DFT relaxed 5 of the proposed structures.", "known_errors": ["Against 9 binding energies of H, O and small molecules on Ru, Rh and Ir, derived from measurements, the mean absolute error was 0.33 eV (29% of the mean size) in rev-vdW-DF2, 0.49 (43%) in r²SCAN+rVV10, 0.33 (29%) in optB88-vdW and 0.29 (25%) in RPBE. In rev-vdW-DF2, all of them were too strong. RPBE's error is mostly that of NH₃ and two alkanes, which it binds too weakly or not at all. In rev-vdW-DF2, 7 differences between them of over 0.2 eV (0.61 on average) were 25% off, and 100% had the right sign. So rev-vdW-DF2 missed our pass mark (0.2 eV and 25%, with differences under 50% off and 85% right in sign). Trends between faces are barely tested. No measured case had a halogen, a precursor or a large ligand, or was on Mo or a compound.", "In all 26 whole reactions that were checked against tabulated enthalpies (of metal halides, carbonyls and RuO₄), all four methods put the way from the gaseous precursor to the film too far uphill, by a mean 1.6 to 1.9 eV a molecule (47% to 57% of the mean size). Their spread doesn't show this error, and how it's shared among the steps is unknown.", "A random 75 early fragments were searched again, about three times as hard and from another seed. In rev-vdW-DF2 that found a state over 0.1 eV lower (3% of a mean formation energy) in 6 of them, by at most 0.8 eV. The larger ones among them had had about 50 to 65 starts on PET-MAD, where later ones have 112."], "formation_energy_eV": {"reaction": "Rh(solid) + HCl(g) → RhCl* + 0.5 H2(g)", "rev-vdW-DF2": 0.24, "r²SCAN+rVV10": 0.11, "optB88-vdW": 0.12, "RPBE": 0.54, "range": "0.43 eV, 170% of their mean size (0.13 eV without RPBE)", "signs": "agree"}, "in_rev-vdW-DF2": {"bonded": "Rh to 3 Rh; Cl to 1 Rh", "bonds_to_the_slab_Å": {"Rh1–Rh(s)": [2.43, 2.44, 2.64], "Cl2–Rh(s)": [2.42]}, "own_bonds_Å": {"Rh1–Cl2": 2.35}, "bader_charge_e": -0.21, "bader_charges_e": {"Rh1": 0.18, "Cl2": -0.4}, "work_function_eV": {"clean": 5.43, "with_it": 5.32}, "d_band_centre_of_the_bonded_atoms_when_clean_eV": -1.77, "largest_move_of_a_slab_atom_Å": 0.1, "wavenumbers_cm-1": "64 72 104 171 179 238", "poses_and_their_eV_above_it_on_the_structures_mesh": [["Rh to 3 Rh; Cl to 1 Rh", 0.0], ["Rh to 3 Rh; Cl to 1 Rh", 0.02], ["Rh to 3 Rh", 0.03]], "structure_Å": "Rh1 0.00 0.00 1.89; Cl2 1.97 1.15 2.46; Rh(s) -1.66 -0.95 0.07; Rh(s) 1.14 -1.00 -0.01; Rh(s) -0.31 1.49 0.00; Rh(s) 2.43 1.41 0.10"}, "run_times": ["a search for a fragment's poses with the learned potential PET-MAD (66 atoms): 78 s on 16 vCPUs (AMD EPYC).", "relaxations with a learned potential, and not DFT (66 atoms): 4 s on one shared H100.", "rev-vdW-DF2 relaxation of a slab, 6 runs (64 to 66 atoms): 27 to 153 s each on 16 vCPUs (AMD EPYC).", "rev-vdW-DF2 single point on a slab, with a search for lower electronic states, 4 runs (64 to 66 atoms): 21 to 354 s each on 16 vCPUs (AMD EPYC).", "r²SCAN+rVV10 single point on a slab, with a search for lower electronic states, 2 runs (64 to 66 atoms): 103 to 188 s each on 16 vCPUs (AMD EPYC).", "optB88-vdW single point on a slab, with a search for lower electronic states, 2 runs (64 to 66 atoms): 43 to 53 s each on 16 vCPUs (AMD EPYC).", "RPBE single point on a slab, with a search for lower electronic states, 2 runs (64 to 66 atoms): 26 to 43 s each on 16 vCPUs (AMD EPYC).", "rev-vdW-DF2 force constants of an adsorbate by finite differences in the DFT code (66 atoms): 172 s on 16 vCPUs (AMD EPYC)."]}